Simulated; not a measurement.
{"formula": "Zn2Mn3O8", "space_group": "P6_3mc", "property": "magnetic ground state among collinear orders", "method": {"name": "r²SCAN+U (U = 1.7 eV on Mn)", "program": "dft", "known_error": "On oxides and halides with a U in our tests, it told rightly whether a magnet has a net moment or is an antiferromagnet in 158 of 184, missed measured ordered moments by 0.3 μB on average, and gave an order to 10 of 11 that really have none. Its competing phases and elements may have used any of our builds. Put on one zero, their energies agreed within 0.13 meV per atom in nine of ten, but about one magnetic run in fifty ended in another state."}, "notes": ["The moments are spins alone, and a site's is that within a sphere whose radius is about 0.4 of its atom's shortest bond.", "A label such as O1 counts that element's sites, in the structure's order.", "In our tests on oxides, the gap in r²SCAN with a U missed measured ones by 0.5 eV on average, and was about as often too wide as too narrow."], "caution": "Some of these results are doubtful; see the notes after them.", "values": {"magnetic_order": "ferromagnetic", "kind_of_order_is_decided_in_this_method": true, "net_moment_μB_per_formula_unit": 9.0, "magnetisation_T": 0.79, "site_moments_μB": {"Mn": 2.62, "O1": -0.08, "O2": -0.04}, "list_of_orders": [{"order": "parallel spins", "energy_meV_per_magnetic_atom": 0}, {"order": "spins opposed in none of the Mn–Mn pairs at 2.83 Å, none at 2.93 Å and half at 4.90 Å", "energy_meV_per_magnetic_atom": 1.2}, {"order": "spins opposed in none of the Mn–Mn pairs at 2.83 Å, none at 2.93 Å and all at 4.90 Å", "energy_meV_per_magnetic_atom": 2.3}, {"order": "spins opposed in none of the Mn–Mn pairs at 2.83 Å, 2/3 at 2.93 Å and none at 4.90 Å", "energy_meV_per_magnetic_atom": 6.6}]}, "structure": {"cell": {"a": 5.756, "c": 9.234}, "sites": [["Zn", "2b", "1/3", "2/3", 0], ["Zn", "2b", "1/3", "2/3", 0.3861], ["Mn", "6c", 0.1636, 0.8364, 0.6742], ["O", "2a", 0, 0, 0.0688], ["O", "2b", "1/3", "2/3", 0.7821], ["O", "6c", 0.158, 0.842, 0.2768], ["O", "6c", 0.482, 0.518, 0.5561]], "relaxed_in": "r²SCAN+U (U = 1.7 eV on Mn)", "starting_structure": "a calculated one from the Materials Project"}, "ground_state": {"method": "r²SCAN+U", "program": "dft", "energy_above_hull_meV_per_atom": 14}, "notes_on_the_results": {"notes": ["By their coarse meshes of k-points, the list's energies can be several meV off.", "The crystal lies 14 meV per atom above another structure of this formula, one built by analogy with a form of Co₂Mn₃O₈, in space group Pmn2_1.", "This is the lowest state found from 14 collinear starts. The list's distances and energies, per Mn, are from rougher runs with fewer k-points, on the structure relaxed from parallel spins. With the full k-points, and relaxed only where that promised a gain, the best other state lies 1.2 meV per Mn higher. The list leaves out further states, from +8.1 up."]}}